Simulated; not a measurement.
{"formula": "Pr4Si2O7Se3", "space_group": "I4_1/amd", "property": "refractive index and optical absorption", "method": {"name": "r²SCAN by independent particles, moved to HSE06's gap, without excitons, local fields, phonons or spin–orbit coupling", "program": "our DFT code", "known_error": "We have no test with 4f electrons held in the core, and in our tests on 54 other crystals with direct gaps over 1.2 eV, it missed the refractive index measured below the gap by 3% on average."}, "notes": ["The 4f electrons of Pr are held in the core, so every transition from or to them is missing, and the real crystal can absorb light below these onsets.", "The onsets share the error of HSE06's gap. In our tests on six semiconductors with 4f electrons in the core, HSE06's gap was narrower than the measured one, mostly an edge of absorption, by 0.35 eV on average and by up to 0.6.", "The remaining notes are on the crystal's structure and ground state.", "Pr is calculated as trivalent, with its 4f electrons held in the core, so their moment and levels are left out. Its PAW file is pslibrary's, regenerated with an added f projector that was set by agreement with VASP.", "Pr's filled 4f level can really lie above the anions' bands, and narrow the gap greatly.", "The gap in r²SCAN is usually too narrow, unless a real 4f level lies inside it."], "values": {"refractive_index_at_long_wavelengths": 2.27, "electronic_permittivity": 5.15, "refractive_index_at_589_nm": 2.38, "refractive_index_at_589_nm_by_polarisation": {"across c": 2.38, "along c": 2.37}, "birefringence_at_long_wavelengths": 0.015, "birefringence_at_589_nm": 0.014, "abbe_number": 16, "onset_of_direct_absorption_at_1_per_μm_eV": 3.38, "onset_above_band_gap_eV": 0.13, "onset_of_direct_absorption_at_10_per_μm_eV": 3.76, "direct_absorption_at_589_nm_per_μm": 0, "efficiency_of_an_ideal_solar_cell_0.5_μm_thick_by_direct_absorption_percent": 1.8}, "structure": {"origin_choice": 2, "cell": {"a": 12.203, "c": 14.601}, "sites": [["Pr", "16g", 0.1722, 0.4222, 0.875], ["Pr", "16h", 0, 0.0097, 0.3343], ["Si", "16h", 0, 0.1261, 0.094], ["O", "8e", 0, 0.25, 0.1385], ["O", "16h", 0, 0.0256, 0.1695], ["O", "32i", 0.1168, 0.1094, 0.0416], ["Se", "4a", 0, 0.75, 0.125], ["Se", "4b", 0, 0.25, 0.375], ["Se", "16f", 0.3532, 0, 0]], "relaxed_in": "r²SCAN", "starting_structure": "a calculated one from the Materials Project"}, "ground_state": {"method": "r²SCAN", "program": "our DFT code", "energy_above_hull_meV_per_atom": 0, "magnetic_order_without_4f_moments": "none"}, "notes_on_the_results": {"notes": ["Every transition is moved up by 0.39 eV, which makes the least direct gap 3.27 eV, as in HSE06. That is also its band gap, to within 0.02 eV.", "The transition across r²SCAN's least direct gap, at Γ, is forbidden or nearly so: its Kane energy 2|p|²/m is under 0.01 eV. The first transition at that point whose mean Kane energy is 1 eV or more lies 0.52 eV higher.", "Some polarisation reaches 1 per μm at 3.36 eV, and at 3.47 eV all of them do, a spread of 0.11 eV. By axis, it is first reached at 3.47 eV across c and 3.36 eV along c.", "Up to 10 eV, the mean ε₂, smoothed by 0.1 eV, has a peak of 6.9 at 5.7 eV."]}, "run_times": {"this_property": ["Our DFT code, HSE06 single point with band energies (64 atoms, 2×2×2 k-mesh, bands at 2 k-points): 9.8 min on 32 vCPUs (Intel Xeon).", "Our DFT code, r²SCAN single point with independent-particle optics (64 atoms, 16 k-points, 581 bands, k·p interpolation between the k-points): 2.1 min on 16 vCPUs (AMD EPYC).", "Our DFT code, r²SCAN single point with independent-particle optics (64 atoms, 16 k-points, 1 k-point for the optics, 187 empty bands): 47 s on 16 vCPUs (AMD EPYC).", "Together these used 6.0 vCPU-hours."]}}